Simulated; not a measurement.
{"property": "how strain changes a hop's barrier", "host": "diamond", "formula": "C", "defect": "Se on a site of C paired with a vacancy of C", "symbol": "Se_C–v_C", "method": "Plane-wave PAW DFT in our DFT code, in a supercell of 256 sites with one k-point away from Γ, Gaussian smearing of 0.01 eV and no symmetry, at 0 K and without vibrations, dispersion or spin–orbit coupling. The starts are the lowest form and the highest saddle of the lowest path for long-range travel that a search with elastic bands had found in r²SCAN, without strain and with an older build. That path keeps the vacancy within 3.0 Å of the guest. r²SCAN relaxed the atoms to 0.005 eV/Å without strain, and to 0.01 at each strain of the series. The saddle, to twice those forces, came from a minimum-mode search that tested its curvature and order once but not its ends, and was mostly followed by relaxations across that mode and our own Newton steps along it. HSE06, PBEsol and DD-r²SCAN each moved the atoms again, without strain. Each method has its own lattice and elastic constants, and its cutoff's middle is 450 eV in r²SCAN, 390 eV in HSE06, 390 eV in PBEsol and 450 eV in DD-r²SCAN. DD-r²SCAN is a dielectric-dependent global hybrid on r²SCAN, whose 17.3% of exact exchange is the inverse of r²SCAN's optical permittivity. Each relaxed cell was searched for lower electronic states. A strained one starts from the unstrained structure and magnetic order, so another form may come lower under strain. Dipoles come from the stress less the perfect supercell's, averaged over the defect's own symmetry.", "known_error": "This kind missed its check against measurements. The main methods missed five measured migration volumes, all small, by 93% of their mean size on average. Only one was in a host with a gap, germanium, where r²SCAN has the right sign but over twice the size. No saddle's anisotropy was checked. A migration volume can depend on the supercell's size, mostly in oxides and Ge. In r²SCAN a larger supercell changed 13 of 77 migration volumes by over 10% and 0.5 Å³, with a median of 19% among those. Ten of them were among the 32 in oxides, and two among the five in Ge.", "definitions": "Strain and stress are positive in tension. The conventional cell's a lies along x and its b in the plane of x and y, and tensors are listed as xx, yy, zz, yz, xz and xy. The elastic dipole is minus the formation energy's slope in the strain, with the atoms' chemical potentials fixed. The relaxation volume is that energy's slope in the pressure, where 1 Å³ is 6.24 meV/GPa. It's the crystal's change of volume at a fixed number of sites. An atom's listed neighbours are only its nearest, and may leave out bonds that are over about a tenth longer. So these volumes and the series leave out the new site that a vacancy's atom may take elsewhere, which its formation volume and enthalpy would include. The barrier is the saddle's energy over the lowest form's, which needn't lie beside it, and leaves out the defect's formation. The migration dipole is the saddle's less the mean over the lowest form's orientations, and a positive migration volume means that pressure raises the barrier. Under biaxial strain the crystal is a film on the named plane with a free face, and under uniaxial stress a bar along the named direction with free sides, both by linear elasticity. Slopes are for the printed orientation under each equivalent plane or direction. The series takes at each sign the one that lowers the energy most, as if the defect could turn, and does so for the form and the saddle separately, so it gives the easiest copy of this hop, which needn't be enough for long-range travel. The barrier's slopes hold only while a strain splits the lowest form's orientations by less than kT.", "notes": ["In the search its energy depended noticeably on the supercell's size.", "Another saddle on the path lay within 0.15 eV of this one, and could become the highest under strain.", "This charge needn't be the stable one at a given Fermi level.", "HSE06 has no value for the saddle, since its run didn't finish.", "DD-r²SCAN has no value for the saddle, since its run didn't finish.", "In r²SCAN the search for lower electronic states lowered the saddle by 0.03 eV, and the values are for that lower state."], "host_crystal": {"space_group": "Fd-3m", "a_b_c_Å": {"r²SCAN": [3.56, 3.56, 3.56], "HSE06": [3.545, 3.545, 3.545], "PBEsol": [3.554, 3.554, 3.554], "DD-r²SCAN": [3.546, 3.546, 3.546]}, "volume_per_atom_Å3": {"r²SCAN": 5.64, "HSE06": 5.57, "PBEsol": 5.61, "DD-r²SCAN": 5.57}, "bulk_modulus_GPa": {"r²SCAN": 451, "HSE06": 471, "PBEsol": 451, "DD-r²SCAN": 471}, "elastic_constants_in_r²SCAN_GPa": {"C11": 1113, "C12": 120, "C44": 588}, "band_gap_eV": {"r²SCAN": 4.36, "HSE06": 5.33, "PBEsol": 4.03, "DD-r²SCAN": 5.62}, "gap_under_pressure_meV_per_GPa": {"r²SCAN": 5.1, "HSE06": 5.3, "PBEsol": 5.0, "DD-r²SCAN": 5.4}}, "lowest_form": {"charge": 0, "net_spin_μB": 0, "structure_in_r²SCAN": {"point_group_within_0.04_Å": "-3m", "in_words": "One Se lies between the sites, with 6 C at 2.00 Å. A site of C, which in the perfect crystal has 4 neighbours at a mean 1.54 Å, is empty, with 3 C at 1.65 Å from its middle. A second has the same distances.", "nearest_atoms_Å": ["Se 0.00 0.00 0.00", "C 0.58 -1.35 -1.35", "C 1.35 1.35 -0.58", "C -1.35 0.58 -1.35", "C 1.35 -0.58 1.35", "C -0.58 1.35 1.35", "C -1.35 -1.35 0.58"]}, "Bader_charges_and_volumes_in_r²SCAN": "Se +1.23 e and 9.4 Å³", "elastic_dipole_eV": {"r²SCAN": [14.5, 14.5, 14.5, -16.9, -16.9, -16.9], "HSE06": [14.0, 14.0, 14.0, -17.1, -17.1, -17.1], "PBEsol": [14.2, 14.2, 14.2, -16.1, -16.1, -16.1], "DD-r²SCAN": [14.2, 14.2, 14.2, -17.5, -17.5, -17.5]}, "relaxation_volume_Å3": {"r²SCAN": 5.2, "HSE06": 4.8, "PBEsol": 5.1, "DD-r²SCAN": 4.8}}, "saddle": {"charge": 0, "net_spin_μB": 0, "structure_in_r²SCAN": {"point_group_within_0.04_Å": "1", "in_words": "One Se has 3 C at 1.76 to 1.81 Å and 1 C at 2.03 Å, and lies 0.49 Å from a site of C, which in the perfect crystal has 4 neighbours at a mean 1.54 Å. A site of C, which in the perfect crystal has 4 neighbours at a mean 1.54 Å, is empty, with 4 C at 1.50 to 1.67 Å from its middle. The host's other largest moves are C by 0.53 Å. The largest moments, in μB, are -0.12 on C.", "nearest_atoms_Å": ["Se -0.03 0.72 -0.71", "C 1.26 -0.11 0.12", "C 1.06 -1.56 1.52", "C -0.95 0.29 1.61", "C -0.94 -1.66 -0.27", "C -1.01 0.01 -2.06", "C -1.02 2.08 -0.02", "C 0.99 1.96 -1.96"]}, "Bader_charges_and_volumes_in_r²SCAN": "Se +1.03 e and 10.0 Å³", "elastic_dipole_eV": {"r²SCAN": [52.5, 19.9, 10.5, 24.0, 8.5, -8.6], "PBEsol": [49.1, 23.3, 7.7, 20.8, 6.2, -8.3]}, "relaxation_volume_Å3": {"r²SCAN": 9.8, "PBEsol": 9.5}}, "hop": {"largest_moves_between_its_ends": "Se by (0.4, 0.8, -0.7) Å", "barrier_eV": {"r²SCAN": 8.78, "PBEsol": 8.45}, "migration_dipole_eV": {"r²SCAN": [37.9, 5.3, -4.1, 24.0, 8.5, -8.6], "PBEsol": [34.9, 9.1, -6.5, 20.8, 6.2, -8.3]}, "migration_volume_Å3": {"r²SCAN": 4.6, "PBEsol": 4.4}, "slopes_of_the_barrier": {"meV_per_%_of_biaxial_strain": {"(0 0 1)": {"r²SCAN": -442, "PBEsol": -457}, "(0 1 0)": {"r²SCAN": -327, "PBEsol": -261}, "(1 0 0)": {"r²SCAN": 69, "PBEsol": 65}}, "meV_per_%_of_strain_under_uniaxial_stress": {"[1 1 0]": {"r²SCAN": -131, "PBEsol": -142}, "[1 -1 0]": {"r²SCAN": -305, "PBEsol": -309}, "[1 0 -1]": {"r²SCAN": -76, "PBEsol": -66}, "[0 1 1]": {"r²SCAN": -209, "PBEsol": -178}, "[1 0 1]": {"r²SCAN": -247, "PBEsol": -192}, "[0 1 -1]": {"r²SCAN": 277, "PBEsol": 242}}}, "classical_rates_with_an_assumed_prefactor_of_1e13_per_s": {"at_400_°C": {"log10_of_hops_per_s": {"r²SCAN": -52.8, "PBEsol": -50.3}, "factor_at_1_GPa_of_pressure": {"r²SCAN": 0.61, "PBEsol": 0.62}, "range_of_the_methods_in_decades": 2.5}, "at_1000_°C": {"log10_of_hops_per_s": {"r²SCAN": -21.8, "PBEsol": -20.5}, "factor_at_1_GPa_of_pressure": {"r²SCAN": 0.77, "PBEsol": 0.78}, "range_of_the_methods_in_decades": 1.3}}}, "agreement_of_the_methods": "Each of the defect's volumes and slopes has 2 to 4 methods. Of the 12 that aren't close to zero, they agree on every sign, and their range is a median 8% of the largest size. With r²SCAN in VASP at 600 eV, on the same lattice, elastic constants and k-points, the migration volume is 4.7 Å³ against 4.6, which differs by 1% of the host's volume per atom. Its dipole's components change by up to 3.2 eV and its principal values by 1.2, of at most 40.3.", "series_in_r²SCAN": {"hydrostatic_pressure": {"volume_change_%": [-1.5, 0.0, 1.5], "pressure_GPa": [6.97, 0.0, -6.56], "lowest_form": {"change_in_formation_energy_meV": [218, 0, -218], "mean_distance_from_Se_to_its_6_nearest_C_Å": [1.989, 2.001, 2.013], "mean_distance_from_an_empty_site_of_C_to_its_neighbours_less_any_that_has_left_its_site_Å": [1.634, 1.645, 1.656]}, "saddle": {"change_in_formation_energy_meV": [413, 0, -415], "mean_distance_from_Se_to_its_3_nearest_C_Å": [1.785, 1.793, 1.802], "mean_distance_from_an_empty_site_of_C_to_its_neighbours_Å": [1.581, 1.599, 1.616]}, "barrier_eV": [8.979, 8.784, 8.587]}, "biaxial_strain_on_(0 0 1)_unless_another_is_named": {"strain_%": [-2.0, -1.0, 0.0, 1.0, 2.0], "stress_GPa": [-26.07, -12.54, 0.0, 11.62, 22.38], "volume_change_per_unit_strain": 1.78, "lowest_form": {"change_in_formation_energy_meV": [498, 254, 0, -265, -539], "mean_distance_from_Se_to_its_6_nearest_C_Å": [1.973, 1.987, 2.001, 2.016, 2.031], "mean_distance_from_an_empty_site_of_C_to_its_neighbours_less_any_that_has_left_its_site_Å": [1.62, 1.632, 1.645, 1.658, 1.671]}, "saddle": {"plane": ["(1 0 0)", "(1 0 0)", null, "(0 0 1)", "(0 0 1)"], "change_in_formation_energy_meV": [353, 184, 0, -728, -1486], "mean_distance_from_Se_to_its_3_nearest_C_Å": [1.77, 1.781, 1.793, 1.805, 1.819], "mean_distance_from_an_empty_site_of_C_to_its_neighbours_Å": [1.577, 1.588, 1.599, 1.619, 1.637]}, "barrier_eV": [8.639, 8.713, 8.784, 8.32, 7.836]}, "uniaxial_stress_along_[1 1 0]_unless_another_is_named": {"strain_%": [-1.0, 0.0, 1.0], "stress_GPa": [-12.3, 0.0, 11.54], "volume_change_per_unit_strain": 0.88, "lowest_form": {"direction": ["[1 1 0]", null, "[1 -1 0]"], "change_in_formation_energy_meV": [-49, 0, -299], "mean_distance_from_Se_to_its_6_nearest_C_Å": [1.994, 2.001, 2.009], "mean_distance_from_an_empty_site_of_C_to_its_neighbours_less_any_that_has_left_its_site_Å": [1.641, 1.645, 1.654]}, "saddle": {"direction": ["[0 1 -1]", null, "[1 -1 0]"], "change_in_formation_energy_meV": [-143, 0, -448], "mean_distance_from_Se_to_its_3_nearest_C_Å": [1.788, 1.793, 1.801], "mean_distance_from_an_empty_site_of_C_to_its_neighbours_Å": [1.596, 1.599, 1.613]}, "barrier_eV": [8.69, 8.784, 8.635]}}, "run_times": ["r²SCAN relaxation and search for lower states of the perfect supercell, in our DFT code (256 atoms): 114 s on 8 vCPUs (AMD EPYC).", "r²SCAN relaxation and search for lower states, in our DFT code (255 atoms): 217 s on 8 vCPUs (Intel Xeon).", "r²SCAN relaxations and searches for lower states under strain of the perfect supercell, in our DFT code, 6 runs (256 atoms): 117 to 235 s each on 8 vCPUs (AMD EPYC).", "r²SCAN relaxations and searches for lower states under strain, in our DFT code (255 atoms): 1,336 s on 8 vCPUs (Intel Xeon).", "r²SCAN saddle search and search for lower states, in our DFT code (255 atoms): 5,807 s on 8 vCPUs (Intel Xeon).", "r²SCAN saddle searches and searches for lower states under strain, in our DFT code (255 atoms): 24,539 s on 8 vCPUs (AMD EPYC 9755).", "HSE06 relaxation and search for lower states of the perfect supercell, in our DFT code (256 atoms): 571 s on 8 vCPUs (AMD EPYC).", "HSE06 relaxation and search for lower states, in our DFT code (255 atoms): 31 s on one H100.", "HSE06 saddle search and search for lower states, in our DFT code, 2 runs (255 atoms): 296 to 320 s each on one H100.", "PBEsol relaxation and search for lower states of the perfect supercell, in our DFT code (256 atoms): 39 s on 8 vCPUs (AMD EPYC).", "PBEsol relaxation and search for lower states, in our DFT code (255 atoms): 66 s on 8 vCPUs (AMD EPYC 9755).", "PBEsol saddle search and search for lower states, in our DFT code (255 atoms): 1,578 s on 8 vCPUs (AMD EPYC 9755).", "DD-r²SCAN relaxation and search for lower states of the perfect supercell, in our DFT code (256 atoms): 37 s on one H200.", "DD-r²SCAN relaxation and search for lower states, in our DFT code (255 atoms): 38 s on one H100.", "DD-r²SCAN saddle search and search for lower states, in our DFT code, 2 runs (255 atoms): 502 to 1,003 s each on one H100."]}